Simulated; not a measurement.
{"formula": "Cu2MgO4", "space_group": "I4_1/a", "property": "point defect", "of": {"defect": "interstitial H"}, "method": {"name": "DD-RSH-CAM supercell at one k-point, with the atoms held where r²SCAN left them after a search in PBEsol, and corrected for its size", "program": "VASP 6.6.1, with our DFT code for the band gap and the permittivities, and pydefect 0.10.1 for the correction", "known_error": "Hydrogen's levels were 0.13 eV from measured ones on average in eight semiconductors."}, "notes": ["Charges from +1 to −1 were calculated, in a supercell of 84 atoms whose images lie 9.7 Å apart. There, at one mean-value k-point, away from Γ, VASP relaxed nine defect structures with PBEsol, and then, with r²SCAN, the best at each charge that the defect held. A relaxation stops, often at its first step in the second functional, once it is predicted to gain under 4 meV more in the first or 8 meV in the second, and that gain is counted. One that runs out of steps may have up to 50 meV left. The size correction (after Kumagai and Oba) uses a static permittivity of 11 to 24 by axis.", "The remaining notes are on the crystal's structure and ground state.", "In our tests on oxides and fluorides of Cu or Ag that is beyond divalent, the gap in r²SCAN was typically 45 to 65% narrower than HSE06's, which may itself be too wide."], "caution": "Some of these results are doubtful; see the notes after them.", "values": {"host_band_gap_eV": 2.7, "stable_charges": null, "transition_levels": null}, "structure": {"origin_choice": 2, "cell": {"a": 5.368, "c": 9.313}, "sites": [["Cu", "8c", 0, 0, 0], ["Mg", "4b", 0, 0.25, 0.625], ["O", "16f", 0.1569, 0.0468, 0.8272]], "relaxed_in": "r²SCAN", "starting_structure": "a calculated one from the Alexandria database"}, "ground_state": {"method": "r²SCAN", "program": "our DFT code", "energy_above_hull_meV_per_atom": 12, "magnetic_order": "none"}, "notes_on_the_results": {"notes": ["VASP then ran DD-RSH-CAM on two of the defect's structures and on the perfect cell, with the atoms held. Those are the states that were stable in r²SCAN or might become so, and the hybrid hasn't tested any other charge. The valence-band top is the perfect cell's highest level, moved by r²SCAN's step from its k-point to the true top, and the gap of 2.7 eV is DD-RSH-CAM's by our DFT code. DD-RSH-CAM's share of exact exchange falls from 100% at short range to 11% at long range, which is the inverse of the crystal's electronic permittivity, and is half way between at 0.3 Å. In our tests DD-RSH-CAM gives Cu₂O its measured gap, but makes those of CuCl, CuBr and CuI 0.5 to 0.8 eV too wide.", "The defect seems to be neutral at every Fermi level, with no level found in the gap. No positive state was found to be stable in the gap. No negative state was found to be stable in the gap.", "Counting from the valence-band top, the study from r²SCAN's energies, in HSE06's gap of 2.1 eV, has (+1/0) shallow, about 0.12 eV from the conduction-band bottom by a hydrogen-like model.", "At a charge of 0, with one unpaired electron, it has 1 O at 1.04 Å.", "At a charge of 0, DD-RSH-CAM leaves a force of 1.3 eV/Å, net of any in the perfect cell, on an atom, so that state might gain up to some tenths of an eV by relaxing.", "At a charge of 0 the host's own atoms have taken moments in the hybrid, which the runs without spin lack. That can make it far too stable, so these levels and energies can't be trusted.", "In our runs such a defect very seldom keeps an odd electron at every Fermi level, so another stable charge and its level may well have been missed. Only its likeliest places were calculated, so a lower one may have been missed. Only the nearest neighbours are listed, so longer bonds may be left out."]}, "run_times": {"this_property": ["Our DFT code, r²SCAN DFPT permittivity and Born charges with their ground state (14 atoms, 6×6×6 k-mesh, further k-points of its own for the field's response): 14 s on 16 vCPUs (AMD EPYC).", "Our DFT code, RPA@r²SCAN dielectric matrix at one q-point with its ground state (14 atoms, 4 k-points, 1,204 empty bands, 150 eV screening cutoff): 33 s on 16 vCPUs (Intel Xeon).", "Our DFT code, DD-RSH-CAM single point (14 atoms, 5×5×5 k-mesh): 68 s on 16 vCPUs (Intel Xeon).", "Our DFT code, DD-RSH-CAM's screened stand-in single point with band energies (14 atoms, 5×5×5 k-mesh, bands at 1 k-point): 1.7 min on 16 vCPUs (Intel Xeon).", "Our DFT code, r²SCAN single point (14 atoms, 75 k-points): 3 s on 4 vCPUs (AMD EPYC).", "Our DFT code, HSE06 single point with band energies (14 atoms, 5×5×5 k-mesh, bands at 1 k-point): 47 s on 16 vCPUs (Intel Xeon).", "Our DFT code, r²SCAN single point with band energies (14 atoms, 128 k-points, bands at 4 k-points): 4 s on 4 vCPUs (AMD EPYC).", "Our DFT code, r²SCAN DFPT Γ-point phonons, permittivity and Born charges with their ground state (14 atoms, 6×6×6 k-mesh, further k-points of its own for the field's response): 47 s on 16 vCPUs (AMD EPYC).", "pydefect, finite-size charge corrections, 11 runs: 2 to 3 s each on 4 vCPUs, summing to 30 s.", "Its runs, timed or not, include those on the perfect crystal, and the semilocal search for the defect's structures."]}}